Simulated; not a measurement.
{"series": "A free film of monoclinic (P2₁/c) Hf0.5Zr0.5O2 with (001) faces, at its crystal's own lattice, with 2 × (H2O taken up) on each face of the cell", "what_changes": "the thickness", "about": "These values are gathered from the members' own records, and the series may have further members that aren't given here. A pair of members is compared in the methods that have both. The methods disagree on it if two put it in opposite orders, each by more than any stated margin, and it's otherwise too close to tell if one is within that margin. Signs are counted likewise. A percentage is null where the mean size is within the margin. Agreement between methods doesn't show that they're right.", "quantities": [{"quantity": "the mean surface energy of its two faces, against free H2O at 0 K, in J/m²", "methods_and_checks": ["Single points, in VASP unless another code is named, on r²SCAN+rVV10 structures that the learned potential PET-MAD searched, at 0 K with static nuclei. One-shot HSE06 is HSE06's energy and levels on r²SCAN+rVV10's orbitals, without self-consistency. r²SCAN+rVV10's adsorption energies of water, with no vibrations, against 10 heats measured on oxides' powders: 39% off on average (our mark is 25%), and 10 are too large in size; the changes between them are 59% off (mark 50%), and 26 of 33 go the right way. This missed our marks. r²SCAN+rVV10's adsorption energies of water and ammonia, with no vibrations, against 6 from thermal desorption off single faces of TiO2 and MgO: 24% off on average (our mark is 25%), and 5 are too large in size; the changes between them are 40% off (mark 50%), and 6 of 6 go the right way. This met our marks. r²SCAN+rVV10's surface energies with water, against 7 measured on powders: 62% off on average (our mark is 25%), and 0 are too large in size; the changes between them are 92% off (mark 50%), and 13 of 17 go the right way. This missed our marks. A search with twice the effort, from another seed, found a lower form, by over 0.02 J/m², in 3 of 34 films with an ending or moved ions that keep their phase. The largest gain was 0.09 J/m², or 8% of their mean surface energy. The records give the forms so found, but a film with no such start may have missed as much."], "members": [{"member": "2 layers", "note": "The bare film that its change counts from is only metastable, 0.45 J/m² over one that has left the phase, in r²SCAN+rVV10.", "r²SCAN+rVV10": -0.057, "r²SCAN": -0.09, "PBEsol": -0.14, "LDA": -0.397, "one-shot HSE06": 0.033, "HSE06": 0.028}, {"member": "4 layers", "r²SCAN+rVV10": -0.048, "r²SCAN": -0.091, "PBEsol": -0.139, "LDA": -0.395, "one-shot HSE06": 0.03, "HSE06": 0.024}, {"member": "6 layers", "r²SCAN+rVV10": -0.046, "r²SCAN": -0.09, "PBEsol": -0.14, "LDA": -0.398, "one-shot HSE06": 0.03, "HSE06": 0.024}, {"member": "8 layers", "r²SCAN+rVV10": -0.046, "r²SCAN": -0.091, "PBEsol": -0.141, "LDA": -0.399, "one-shot HSE06": 0.029, "HSE06": 0.023}], "agreement": {"margin": 0.02, "all methods": {"on_each_member's_sign": {"agree": 0, "disagree": 4}, "on_each_pair's_order": {"agree": 0, "disagree": 0, "too_close_to_tell": 6}}, "r²SCAN against r²SCAN+rVV10": {"on_each_member's_sign": {"agree": 4, "disagree": 0}, "on_each_pair's_order": {"agree": 0, "disagree": 0, "too_close_to_tell": 6}, "mean_difference": -0.0412, "mean_absolute_difference_as_percent_of_the_mean_size": 83.8, "mean_absolute_difference_in_changes_between_members_as_percent_of_their_mean_size": null}, "PBEsol against r²SCAN+rVV10": {"on_each_member's_sign": {"agree": 4, "disagree": 0}, "on_each_pair's_order": {"agree": 0, "disagree": 0, "too_close_to_tell": 6}, "mean_difference": -0.0908, "mean_absolute_difference_as_percent_of_the_mean_size": 184.3, "mean_absolute_difference_in_changes_between_members_as_percent_of_their_mean_size": null}, "LDA against r²SCAN+rVV10": {"on_each_member's_sign": {"agree": 4, "disagree": 0}, "on_each_pair's_order": {"agree": 0, "disagree": 0, "too_close_to_tell": 6}, "mean_difference": -0.348, "mean_absolute_difference_as_percent_of_the_mean_size": 706.6, "mean_absolute_difference_in_changes_between_members_as_percent_of_their_mean_size": null}, "one-shot HSE06 against r²SCAN+rVV10": {"on_each_member's_sign": {"agree": 0, "disagree": 4}, "on_each_pair's_order": {"agree": 0, "disagree": 0, "too_close_to_tell": 6}, "mean_difference": 0.0798, "mean_absolute_difference_as_percent_of_the_mean_size": 161.9, "mean_absolute_difference_in_changes_between_members_as_percent_of_their_mean_size": null}, "HSE06 against r²SCAN+rVV10": {"on_each_member's_sign": {"agree": 0, "disagree": 4}, "on_each_pair's_order": {"agree": 0, "disagree": 0, "too_close_to_tell": 6}, "mean_difference": 0.074, "mean_absolute_difference_as_percent_of_the_mean_size": 150.3, "mean_absolute_difference_in_changes_between_members_as_percent_of_their_mean_size": null}}}, {"quantity": "the film's energy over the compound's usual crystal, against free H2O at 0 K, in meV per cation", "methods_and_checks": ["Single points, in VASP unless another code is named, on r²SCAN+rVV10 structures that the learned potential PET-MAD searched, at 0 K with static nuclei. One-shot HSE06 is HSE06's energy and levels on r²SCAN+rVV10's orbitals, without self-consistency. r²SCAN+rVV10's adsorption energies of water, with no vibrations, against 10 heats measured on oxides' powders: 39% off on average (our mark is 25%), and 10 are too large in size; the changes between them are 59% off (mark 50%), and 26 of 33 go the right way. This missed our marks. r²SCAN+rVV10's adsorption energies of water and ammonia, with no vibrations, against 6 from thermal desorption off single faces of TiO2 and MgO: 24% off on average (our mark is 25%), and 5 are too large in size; the changes between them are 40% off (mark 50%), and 6 of 6 go the right way. This met our marks. r²SCAN+rVV10's surface energies with water, against 7 measured on powders: 62% off on average (our mark is 25%), and 0 are too large in size; the changes between them are 92% off (mark 50%), and 13 of 17 go the right way. This missed our marks. A search with twice the effort, from another seed, found a lower form, by over 0.02 J/m², in 3 of 34 films with an ending or moved ions that keep their phase. The largest gain was 0.09 J/m², or 8% of their mean surface energy. The records give the forms so found, but a film with no such start may have missed as much."], "members": [{"member": "2 layers", "note": "The bare film that its change counts from is only metastable, 0.45 J/m² over one that has left the phase, in r²SCAN+rVV10.", "r²SCAN+rVV10": -46.5, "r²SCAN": -74.2, "PBEsol": -115.7, "LDA": -329.6, "one-shot HSE06": 27.4, "HSE06": 23.0}, {"member": "4 layers", "r²SCAN+rVV10": -19.3, "r²SCAN": -37.3, "PBEsol": -57.7, "LDA": -163.7, "one-shot HSE06": 12.5, "HSE06": 10.2}, {"member": "6 layers", "r²SCAN+rVV10": -12.2, "r²SCAN": -24.7, "PBEsol": -38.7, "LDA": -109.8, "one-shot HSE06": 8.4, "HSE06": 6.9}, {"member": "8 layers", "r²SCAN+rVV10": -9.0, "r²SCAN": -18.5, "PBEsol": -29.1, "LDA": -82.6, "one-shot HSE06": 6.1, "HSE06": 5.0}], "agreement": {"margin": 3.0, "all methods": {"on_each_member's_sign": {"agree": 0, "disagree": 4}, "on_each_pair's_order": {"agree": 0, "disagree": 5, "too_close_to_tell": 1}}, "r²SCAN against r²SCAN+rVV10": {"on_each_member's_sign": {"agree": 4, "disagree": 0}, "on_each_pair's_order": {"agree": 6, "disagree": 0}, "mean_difference": -16.9, "mean_absolute_difference_as_percent_of_the_mean_size": 77.8, "mean_absolute_difference_in_changes_between_members_as_percent_of_their_mean_size": 50.3}, "PBEsol against r²SCAN+rVV10": {"on_each_member's_sign": {"agree": 4, "disagree": 0}, "on_each_pair's_order": {"agree": 6, "disagree": 0}, "mean_difference": -38.6, "mean_absolute_difference_as_percent_of_the_mean_size": 177.2, "mean_absolute_difference_in_changes_between_members_as_percent_of_their_mean_size": 133.1}, "LDA against r²SCAN+rVV10": {"on_each_member's_sign": {"agree": 4, "disagree": 0}, "on_each_pair's_order": {"agree": 6, "disagree": 0}, "mean_difference": -150.0, "mean_absolute_difference_as_percent_of_the_mean_size": 688.2, "mean_absolute_difference_in_changes_between_members_as_percent_of_their_mean_size": 564.6}, "one-shot HSE06 against r²SCAN+rVV10": {"on_each_member's_sign": {"agree": 0, "disagree": 4}, "on_each_pair's_order": {"agree": 0, "disagree": 5, "too_close_to_tell": 1}, "mean_difference": 35.4, "mean_absolute_difference_as_percent_of_the_mean_size": 162.5, "mean_absolute_difference_in_changes_between_members_as_percent_of_their_mean_size": 156.9}, "HSE06 against r²SCAN+rVV10": {"on_each_member's_sign": {"agree": 0, "disagree": 4}, "on_each_pair's_order": {"agree": 0, "disagree": 5, "too_close_to_tell": 1}, "mean_difference": 33.0, "mean_absolute_difference_as_percent_of_the_mean_size": 151.8, "mean_absolute_difference_in_changes_between_members_as_percent_of_their_mean_size": 147.9}}}, {"quantity": "the film's gap, in eV", "methods_and_checks": ["Single points, in VASP unless another code is named, on r²SCAN+rVV10 structures that the learned potential PET-MAD searched, at 0 K with static nuclei. One-shot HSE06 is HSE06's energy and levels on r²SCAN+rVV10's orbitals, without self-consistency. The crystals' ionisation energies in HSE06, one-shot or self-consistent, against 9 from photoemission on oxides and GaN: 7% off on average (our mark is 10%), and 3 are too large in size; the changes between them are 71% off (mark 50%), and 24 of 27 go the right way. This missed our marks. A search with twice the effort, from another seed, found a lower form, by over 0.02 J/m², in 3 of 34 films with an ending or moved ions that keep their phase. The largest gain was 0.09 J/m², or 8% of their mean surface energy. The records give the forms so found, but a film with no such start may have missed as much. With hydrogen on the faces, the levels depend on which of several nearly tied arrangements is lowest. In 33 of our first 94 watered films with several forms, those within 0.1 eV of each other differed by over 0.5 eV in the vacuum's step, and by up to 1.9 eV, or 30% of an ionisation energy. One-shot gaps are wider than self-consistent ones by 10% in TiO2, 32% in CeO2, and within 5% of them in our other compounds that had both."], "members": [{"member": "2 layers", "note": "The bare film that its change counts from is only metastable, 0.45 J/m² over one that has left the phase, in r²SCAN+rVV10.", "r²SCAN+rVV10": 4.62, "one-shot HSE06": 5.86, "HSE06": 5.77}, {"member": "4 layers", "r²SCAN+rVV10": 4.46, "one-shot HSE06": 5.67, "HSE06": 5.58}, {"member": "6 layers", "r²SCAN+rVV10": 4.36, "one-shot HSE06": 5.56, "HSE06": 5.47}, {"member": "8 layers", "r²SCAN+rVV10": 4.29, "one-shot HSE06": 5.49, "HSE06": 5.4}], "agreement": {"margin": 0.05, "all methods": {"on_each_member's_sign": {"agree": 4, "disagree": 0}, "on_each_pair's_order": {"agree": 6, "disagree": 0}}, "one-shot HSE06 against r²SCAN+rVV10": {"on_each_member's_sign": {"agree": 4, "disagree": 0}, "on_each_pair's_order": {"agree": 6, "disagree": 0}, "mean_difference": 1.21, "mean_absolute_difference_as_percent_of_the_mean_size": 27.4, "mean_absolute_difference_in_changes_between_members_as_percent_of_their_mean_size": 11.9}, "HSE06 against r²SCAN+rVV10": {"on_each_member's_sign": {"agree": 4, "disagree": 0}, "on_each_pair's_order": {"agree": 6, "disagree": 0}, "mean_difference": 1.12, "mean_absolute_difference_as_percent_of_the_mean_size": 25.3, "mean_absolute_difference_in_changes_between_members_as_percent_of_their_mean_size": 11.9}}}, {"quantity": "the crystal's ionisation energy through the film's faces, as their mean, in eV", "methods_and_checks": ["Single points, in VASP unless another code is named, on r²SCAN+rVV10 structures that the learned potential PET-MAD searched, at 0 K with static nuclei. One-shot HSE06 is HSE06's energy and levels on r²SCAN+rVV10's orbitals, without self-consistency. The crystals' ionisation energies in HSE06, one-shot or self-consistent, against 9 from photoemission on oxides and GaN: 7% off on average (our mark is 10%), and 3 are too large in size; the changes between them are 71% off (mark 50%), and 24 of 27 go the right way. This missed our marks. A search with twice the effort, from another seed, found a lower form, by over 0.02 J/m², in 3 of 34 films with an ending or moved ions that keep their phase. The largest gain was 0.09 J/m², or 8% of their mean surface energy. The records give the forms so found, but a film with no such start may have missed as much. With hydrogen on the faces, the levels depend on which of several nearly tied arrangements is lowest. In 33 of our first 94 watered films with several forms, those within 0.1 eV of each other differed by over 0.5 eV in the vacuum's step, and by up to 1.9 eV, or 30% of an ionisation energy. One-shot gaps are wider than self-consistent ones by 10% in TiO2, 32% in CeO2, and within 5% of them in our other compounds that had both."], "members": [{"member": "2 layers", "note": "The bare film that its change counts from is only metastable, 0.45 J/m² over one that has left the phase, in r²SCAN+rVV10.", "r²SCAN+rVV10": 6.34, "one-shot HSE06": 7.07, "HSE06": 7.05}, {"member": "4 layers", "r²SCAN+rVV10": 6.33, "one-shot HSE06": 7.07, "HSE06": 7.04}, {"member": "6 layers", "r²SCAN+rVV10": 6.33, "one-shot HSE06": 7.07, "HSE06": 7.03}, {"member": "8 layers", "r²SCAN+rVV10": 6.33, "one-shot HSE06": 7.06, "HSE06": 7.03}], "agreement": {"margin": 0.05, "all methods": {"on_each_member's_sign": {"agree": 4, "disagree": 0}, "on_each_pair's_order": {"agree": 0, "disagree": 0, "too_close_to_tell": 6}}, "one-shot HSE06 against r²SCAN+rVV10": {"on_each_member's_sign": {"agree": 4, "disagree": 0}, "on_each_pair's_order": {"agree": 0, "disagree": 0, "too_close_to_tell": 6}, "mean_difference": 0.735, "mean_absolute_difference_as_percent_of_the_mean_size": 11.6, "mean_absolute_difference_in_changes_between_members_as_percent_of_their_mean_size": null}, "HSE06 against r²SCAN+rVV10": {"on_each_member's_sign": {"agree": 4, "disagree": 0}, "on_each_pair's_order": {"agree": 0, "disagree": 0, "too_close_to_tell": 6}, "mean_difference": 0.705, "mean_absolute_difference_as_percent_of_the_mean_size": 11.1, "mean_absolute_difference_in_changes_between_members_as_percent_of_their_mean_size": null}}}, {"quantity": "the energy of the change from the bare film, against free H2O at 0 K, in eV for each (H2O taken up)", "methods_and_checks": ["Single points, in VASP unless another code is named, on r²SCAN+rVV10 structures that the learned potential PET-MAD searched, at 0 K with static nuclei. One-shot HSE06 is HSE06's energy and levels on r²SCAN+rVV10's orbitals, without self-consistency. r²SCAN+rVV10's adsorption energies of water, with no vibrations, against 10 heats measured on oxides' powders: 39% off on average (our mark is 25%), and 10 are too large in size; the changes between them are 59% off (mark 50%), and 26 of 33 go the right way. This missed our marks. r²SCAN+rVV10's adsorption energies of water and ammonia, with no vibrations, against 6 from thermal desorption off single faces of TiO2 and MgO: 24% off on average (our mark is 25%), and 5 are too large in size; the changes between them are 40% off (mark 50%), and 6 of 6 go the right way. This met our marks. r²SCAN+rVV10's surface energies with water, against 7 measured on powders: 62% off on average (our mark is 25%), and 0 are too large in size; the changes between them are 92% off (mark 50%), and 13 of 17 go the right way. This missed our marks. A search with twice the effort, from another seed, found a lower form, by over 0.02 J/m², in 3 of 34 films with an ending or moved ions that keep their phase. The largest gain was 0.09 J/m², or 8% of their mean surface energy. The records give the forms so found, but a film with no such start may have missed as much."], "members": [{"member": "2 layers", "note": "The bare film that its change counts from is only metastable, 0.45 J/m² over one that has left the phase, in r²SCAN+rVV10.", "r²SCAN+rVV10": -1.808, "r²SCAN": -1.65, "PBEsol": -1.619, "LDA": -2.05, "one-shot HSE06": -1.444, "HSE06": -1.446}, {"member": "4 layers", "r²SCAN+rVV10": -1.61, "r²SCAN": -1.439, "PBEsol": -1.441, "LDA": -1.894, "one-shot HSE06": -1.235, "HSE06": -1.238}, {"member": "6 layers", "r²SCAN+rVV10": -1.635, "r²SCAN": -1.461, "PBEsol": -1.461, "LDA": -1.912, "one-shot HSE06": -1.256, "HSE06": -1.259}, {"member": "8 layers", "r²SCAN+rVV10": -1.641, "r²SCAN": -1.466, "PBEsol": -1.464, "LDA": -1.916, "one-shot HSE06": -1.26, "HSE06": -1.262}], "agreement": {"margin": 0.03, "all methods": {"on_each_member's_sign": {"agree": 4, "disagree": 0}, "on_each_pair's_order": {"agree": 3, "disagree": 0, "too_close_to_tell": 3}}, "r²SCAN against r²SCAN+rVV10": {"on_each_member's_sign": {"agree": 4, "disagree": 0}, "on_each_pair's_order": {"agree": 3, "disagree": 0, "too_close_to_tell": 3}, "mean_difference": 0.17, "mean_absolute_difference_as_percent_of_the_mean_size": 10.1, "mean_absolute_difference_in_changes_between_members_as_percent_of_their_mean_size": 9.0}, "PBEsol against r²SCAN+rVV10": {"on_each_member's_sign": {"agree": 4, "disagree": 0}, "on_each_pair's_order": {"agree": 3, "disagree": 0, "too_close_to_tell": 3}, "mean_difference": 0.177, "mean_absolute_difference_as_percent_of_the_mean_size": 10.6, "mean_absolute_difference_in_changes_between_members_as_percent_of_their_mean_size": 10.5}, "LDA against r²SCAN+rVV10": {"on_each_member's_sign": {"agree": 4, "disagree": 0}, "on_each_pair's_order": {"agree": 3, "disagree": 0, "too_close_to_tell": 3}, "mean_difference": -0.269, "mean_absolute_difference_as_percent_of_the_mean_size": 16.1, "mean_absolute_difference_in_changes_between_members_as_percent_of_their_mean_size": 21.3}, "one-shot HSE06 against r²SCAN+rVV10": {"on_each_member's_sign": {"agree": 4, "disagree": 0}, "on_each_pair's_order": {"agree": 3, "disagree": 0, "too_close_to_tell": 3}, "mean_difference": 0.375, "mean_absolute_difference_as_percent_of_the_mean_size": 22.4, "mean_absolute_difference_in_changes_between_members_as_percent_of_their_mean_size": 9.2}, "HSE06 against r²SCAN+rVV10": {"on_each_member's_sign": {"agree": 4, "disagree": 0}, "on_each_pair's_order": {"agree": 3, "disagree": 0, "too_close_to_tell": 3}, "mean_difference": 0.372, "mean_absolute_difference_as_percent_of_the_mean_size": 22.2, "mean_absolute_difference_in_changes_between_members_as_percent_of_their_mean_size": 9.2}}}, {"quantity": "the mean surface stress, in N/m", "methods_and_checks": ["Single points, in VASP unless another code is named, on r²SCAN+rVV10 structures that the learned potential PET-MAD searched, at 0 K with static nuclei. One-shot HSE06 is HSE06's energy and levels on r²SCAN+rVV10's orbitals, without self-consistency. It hasn't been checked against measurements. A search with twice the effort, from another seed, found a lower form, by over 0.02 J/m², in 3 of 34 films with an ending or moved ions that keep their phase. The largest gain was 0.09 J/m², or 8% of their mean surface energy. The records give the forms so found, but a film with no such start may have missed as much."], "members": [{"member": "2 layers", "note": "The bare film that its change counts from is only metastable, 0.45 J/m² over one that has left the phase, in r²SCAN+rVV10.", "r²SCAN+rVV10": 0.73}, {"member": "4 layers", "r²SCAN+rVV10": 0.74}, {"member": "6 layers", "r²SCAN+rVV10": 0.68}, {"member": "8 layers", "r²SCAN+rVV10": 0.67}]}]}